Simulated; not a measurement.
{"formula": "AgCuAl2O4", "space_group": "P-6m2", "property": "point defect", "of": {"defect": "N on O's site", "site": ["O", "2g", 0, 0, 0.1794]}, "method": {"name": "HSE06 supercell at one k-point, with the atoms held where r²SCAN left them after a search in PBEsol, and corrected for its size", "program": "VASP 6.6.1, with our DFT code for the band gap and the permittivities, and pydefect 0.10.1 for the correction", "known_error": "Only two deep acceptors' levels were checked, which were 0.06 and 0.13 eV deeper than measured."}, "notes": ["Only the nearest neighbours are listed, so longer bonds may be left out.", "The remaining notes are on the crystal's structure and ground state.", "r²SCAN binds monovalent Cu in oxides too weakly against divalent Cu and the metal, by about 0.1 eV for each Cu atom in our test against measurement. So it makes Cu₂O unstable against CuO and Cu, though the real one is stable.", "r²SCAN puts Cu's and Ag's filled d levels too high, so such a compound's gap is typically 0.8 to 1.5 eV too narrow, and can close."], "caution": "Some of these results are doubtful; see the notes after them.", "structure": {"cell": {"a": 2.864, "c": 11.775}, "sites": [["Ag", "1a", 0, 0, 0], ["Cu", "1d", "1/3", "2/3", 0.5], ["Al", "2i", "2/3", "1/3", 0.2606], ["O", "2g", 0, 0, 0.1794], ["O", "2h", "1/3", "2/3", 0.3421]], "relaxed_in": "r²SCAN", "starting_structure": "a calculated one from the Open Quantum Materials Database"}, "values": {"host_band_gap_eV": 2.34, "stable_charges": [0, -1], "further_charges_may_be_stable": true, "transition_levels": [{"charges": "0/-1", "above_valence_band_eV": null, "below_conduction_band_eV": null}]}, "ground_state": {"method": "r²SCAN", "program": "our DFT code", "energy_above_hull_meV_per_atom": 27, "magnetic_order": "none"}, "notes_on_the_results": {"notes": ["Charges from +1 to −1 were calculated, in a supercell of 96 atoms whose images lie 9.9 Å apart. There, at one mean-value k-point, away from Γ, VASP relaxed seven defect structures with PBEsol, and then, with r²SCAN, the best at each charge that the defect held. A relaxation stops, often at its first step in the second functional, once it is predicted to gain under 4 meV more in the first or 8 meV in the second, and that gain is counted. One that runs out of steps may have up to 50 meV left. The size correction (after Kumagai and Oba) uses a static permittivity of 7.4 to 10.7 by axis. Of two sites it is on the one that is lowest at a charge of −1, by 0.15 eV in PBEsol. Its other charges were started only there, and on another site its levels may differ.", "VASP then ran HSE06 on two of the defect's structures and on the perfect cell, with the atoms held. Those are the states that were stable in r²SCAN or might become so, and the hybrid hasn't tested any other charge. The valence-band top is the perfect cell's highest level, moved by r²SCAN's step from its k-point to the true top, and the gap of 2.3 eV is HSE06's by our DFT code.", "As the Fermi level rises through the gap, the defect's charge goes from 0 to −1. (0/−1) isn't settled: at a charge of 0, no state was found that holds its hole, but with a calculated band mass of 6.1 free-electron masses that would be bound too tightly for a hydrogen-like model. It isn't known whether the defect can turn positive.", "Counting from the valence-band top, the study from r²SCAN's energies, in the same gap, has (0/−1) not settled.", "At a charge of −1, it has 3 Al at 1.90 Å and 1 Ag at 2.02 Å, where O had 3 Al at 1.91 Å and 1 Ag at 2.11 Å.", "In HSE06 some of the charge is in a band at a charge of 0, so that state is left out.", "These further numbers aren't settled. A state at a charge of 0 isn't counted, since some of the charge is in a band. If it is counted, then by HSE06's own states, at 0 and −1, (0/−1) lies 0.37 eV above the valence-band top. The energy of so spread a hole depends on the cell. At its one k-point, the perfect crystal's highest filled level lies 0.06 eV below the valence-band top, and the hole gains up to 0.13 eV by exchange with itself."]}, "run_times": {"this_property": ["Our DFT code, r²SCAN single point (8 atoms, 128 k-points): 7 s on 4 vCPUs (AMD EPYC).", "Our DFT code, HSE06 single point with band energies (8 atoms, 300 k-points, bands at 4 k-points): 55 s on 16 vCPUs (AMD EPYC).", "Our DFT code, r²SCAN single point with band energies (8 atoms, 300 k-points, bands at 4 k-points): 6 s on 4 vCPUs (AMD EPYC).", "Our DFT code, r²SCAN DFPT Γ-point phonons, permittivity and Born charges with their ground state (8 atoms, 300 k-points, further k-points of its own for the field's response): 18 s on 16 vCPUs (AMD EPYC).", "pydefect, finite-size charge corrections, 10 runs: 2 to 5 s each on 4 vCPUs (AMD EPYC), summing to 30 s.", "Its runs, timed or not, include those on the perfect crystal, and the semilocal search for the defect's structures."]}}